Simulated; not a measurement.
{"formula": "KBOF2", "space_group": "P2_1/c", "property": "point defect", "of": {"defect": "interstitial B"}, "method": {"name": "r²SCAN supercell at one k-point, searched from several starting structures in PBEsol, corrected for its size, and set against HSE06's band edges", "program": "VASP 6.6.1, with our DFT code for the band edges and the permittivity, and pydefect 0.10.1 for the correction"}, "notes": ["Charges from +3 to −1 were calculated, in a supercell of 120 atoms whose images lie 11.9 Å apart. There, at one mean-value k-point, away from Γ, VASP relaxed eleven defect structures with PBEsol, and then, with r²SCAN, the best at each charge that the defect held. A relaxation stops, often at its first step in the second functional, once it is predicted to gain under 4 meV more in the first or 8 meV in the second, and that gain is counted. One that runs out of steps may have up to 50 meV left. The size correction (after Kumagai and Oba) uses a static permittivity of 4.8 to 5.6 by axis.", "Each charge's spin was chosen at a k-point that splits degenerate levels, and in PBEsol unless another came close there, so a higher one may be the true one. Only its likeliest places were calculated, so a lower one may have been missed. Only the nearest neighbours are listed, so longer bonds may be left out.", "The remaining notes are on the crystal's structure and ground state.", "The gap in r²SCAN is typically 20 to 30% too narrow, by our tests."], "caution": "Some of these results are doubtful; see the notes after them.", "values": {"stable_charges": null, "transition_levels": null, "formation_energy_with_fermi_level_at_valence_band_top_eV": null, "formation_energy_with_fermi_level_in_mid_gap_eV": null}, "structure": {"cell": {"a": 9.732, "b": 6.919, "c": 15.077, "beta": 128.7}, "sites": [["K", "4e", 0.1039, 0.0928, 0.431], ["K", "4e", 0.2852, 0.5664, 0.5823], ["K", "4e", 0.347, 0.7163, 0.8527], ["B", "4e", 0.0844, 0.1476, 0.1762], ["B", "4e", 0.2859, 0.1079, 0.6913], ["B", "4e", 0.346, 0.2332, 0.8654], ["O", "4e", 0.1414, 0.2386, 0.6256], ["O", "4e", 0.1999, 0.1392, 0.2967], ["O", "4e", 0.3576, 0.0828, 0.8062], ["F", "4e", 0.051, 0.549, 0.6313], ["F", "4e", 0.0896, 0.7152, 0.3665], ["F", "4e", 0.2292, 0.5818, 0.1357], ["F", "4e", 0.3431, 0.1514, 0.9531], ["F", "4e", 0.421, 0.1662, 0.6827], ["F", "4e", 0.4902, 0.6547, 0.0692]], "relaxed_in": "r²SCAN", "starting_structure": "a measured one from the Crystallography Open Database"}, "ground_state": {"method": "r²SCAN", "program": "our DFT code", "energy_above_hull_meV_per_atom": 0, "magnetic_order": "none"}, "notes_on_the_results": {"notes": ["The band edges are HSE06's, by our DFT code, 8.1 eV apart. Aligned by the mean electrostatic potential, HSE06's valence-band top lies 0.93 eV below r²SCAN's, and its conduction-band bottom 0.23 eV above r²SCAN's, whose gap is 6.96 eV with the supercell's settings. Unless it is said below, a deep level stays put while those edges move, so its depth changes by that edge's shift.", "The defect's levels aren't settled, since at a charge of +3 a run didn't finish or didn't settle.", "The study goes on without counting those runs of the defect, so none of the numbers below is settled. As the Fermi level rises through the gap, the defect's charge goes from +3 to +1, then 0. (+3/+1) lies 2.80 eV above the valence-band top and 5.31 eV below the conduction-band bottom. It takes more than one electron at once, but there the charge +2 lies 0.05 eV higher, so near that a negative U isn't shown. (+1/0) lies 5.25 eV above the valence-band top and 2.86 eV below the conduction-band bottom.", "At a charge of +3, it has 2 F at 1.33 Å and 1 O at 1.34 Å, and 2 F atoms have moved 1.0 to 1.2 Å towards it. At a charge of +1, it has 2 O at 1.36 to 1.45 Å, and one O atom has moved 1.3 Å away from it. At a charge of 0, with one unpaired electron and 55% of the atoms' spin on one B, it has 2 O at 1.46 to 1.68 Å and 1 B at 1.70 Å, and one F atom has moved 1.2 Å away from it.", "Formation energy, not settled: 3.27 eV with the Fermi level in mid-gap (−6.38 eV at the valence-band top and 4.46 eV at the conduction-band bottom), under the conditions of growth that favour the defect most, with a chemical potential, counted from the element at 0 K, of −0.14 eV for B, in equilibrium with solid KF from the Materials Project, solid KBF₄ from the Materials Project and solid B₆O from the Materials Project. Under the conditions that favour it least, it costs 5.04 eV more. Where the energy is below zero, the defect would form until it had moved the Fermi level.", "At a charge of 0 the defect can capture a hole from the valence-band top, which frees 5.25 eV. Its luminescence isn't settled, since its levels aren't, so these numbers are only for information. The atoms then move, by 7.6 amu^½ Å in mass-weighted distance, and give 2.13 eV to phonons, so the emission peaks at 3.12 eV. Of that relaxation, 0.50 eV is the correction for the cell's size, mostly for the ions' polarisation beyond it. The motion and its forces are only those within the cell. By the forces that set off that motion, the phonons' mean energy is 97 meV, and so the Huang–Rhys factor is 22. That makes the band 1.07 eV wide at half its height in the cold, and 1.10 eV at 300 K. The two states' parabolas cross 1.1 eV up, which is the classical barrier to capture without light. Any error in HSE06's gap passes into these energies.", "At a charge of +3 at least one starting structure didn't settle, or rearranged the whole cell, and is left out."], "on_the_method": {"known_error": "This sort of defect wasn't checked systematically, but donors' levels deeper than 0.1 eV were 0.4 eV from measured ones on average, and anion vacancies' 0.6 eV; formation energies were 0.5 eV off for Schottky and Frenkel pairs, nearly all in halides, and a like calculation of neutral oxygen vacancies was 0.8 eV off."}}, "run_times": {"this_property": ["Our DFT code, r²SCAN single point (60 atoms, 12 k-points): 32 s on 4 vCPUs (Intel Xeon Platinum 8375C).", "Our DFT code, HSE06 single point (60 atoms, 8 k-points): 3.5 min on 32 vCPUs (Intel Xeon).", "Our DFT code, r²SCAN single point with band energies (60 atoms, 45 k-points, bands at 4 k-points): 18 s on 16 vCPUs (Intel Xeon).", "Our DFT code, r²SCAN DFPT Γ-point phonons, permittivity and Born charges with their ground state (60 atoms, 12 k-points, further k-points of its own for the field's response): 9 s on one H100 GPU.", "pydefect, finite-size charge corrections, 15 runs: 2 to 4 s each on 4 vCPUs, summing to 42 s.", "Its runs, timed or not, include those on the perfect crystal, and any on an element, but not those behind its hull of competing phases."]}}